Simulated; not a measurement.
{"formula": "La3SbAsO", "space_group": "P2_1/m", "property": "Bader charges", "method": {"name": "r²SCAN+rVV10, with Bader's analysis of the density", "program": "our DFT code", "known_error": "In our tests on over 100 crystals, our DFT code's and VASP's mean charges of an element differed by 0.01 e in the median, and by about 0.3 e at most, in perchlorates, where our DFT code's match a calculation with all the electrons."}, "notes": ["Sites are numbered by element in the order of the structure's list, and are given only where an element's atoms differ by 0.05 e or more.", "A Bader charge is not an oxidation state: in a salt it's usually smaller, and in an alloy it also counts how the atoms share the space.", "Our own script averages the atoms' charges, and gives any maximum of the density on a bond between two like atoms of a non-metal or metalloid to those atoms.", "The values leave out spin–orbit coupling."], "caution": "Some of these results are doubtful; see the notes after them.", "values": {"mean_charges_e": null}, "structure": {"cell": {"a": 9.089, "b": 4.31, "c": 9.318, "beta": 101.15}, "sites": [["La", "2e", 0.078, 0.25, 0.3308], ["La", "2e", 0.3313, 0.25, 0.9826], ["La", "2e", 0.6102, 0.25, 0.3509], ["Sb", "2e", 0.6693, 0.25, 0.7221], ["As", "2e", 0.1549, 0.25, 0.6594], ["O", "2e", 0.5857, 0.25, 0.0903]], "relaxed_in": "r²SCAN+rVV10", "starting_structure": "a calculated one from the Alexandria database"}, "ground_state": {"method": "r²SCAN+rVV10", "program": "our DFT code", "energy_above_hull_meV_per_atom": 47, "magnetic_order": "ferromagnetic", "kind_of_order_is_decided_in_this_method": false}, "notes_on_the_results": {"notes": ["A run for this analysis departs from the ground state's: a moment differs by 0.22 μB. So one of the two isn't converged, or they are in different states. For that reason its figures, which follow, don't count as the crystal's values.", "Bader charges, in e, as each element's mean: La +1.65, Sb −1.80, As −1.79 and O −1.37.", "Where an element's atoms differ, their charges by site are: La1 +1.50, La2 +1.83 and La3 +1.63.", "The atoms' regions have mean volumes, in Å³, of: La 25.9, Sb 49.3, As 37.9 and O 14.2.", "The remaining notes are on the crystal's structure and ground state.", "The magnetic order is undecided, since no order with opposed spins was tried. DFT often gives a metal weak moments that the real one lacks, so this one's may not be real."]}, "run_times": {"this_property": ["Our DFT code, r²SCAN+rVV10 single point with Bader charges (12 atoms, 252 k-points, spin-polarised): 2.4 min on 16 vCPUs (AMD EPYC)."]}}